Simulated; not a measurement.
{"formula": "YbFe2O4", "space_group": "R-3m", "property": "a calculation that gave no result", "of": "relaxed structure and ground state", "method": {"name": "rVV10", "program": "VASP 6.6.1", "in_general": "The crystal is relaxed with density functional theory in VASP, a plane-wave PAW code, using rVV10, a nonlocal van der Waals functional, with spin. DFT starts from a learned potential's guess (PET-MAD or PET-OMat) where that lies near the starting structure, and from the starting structure too where the guess goes far. A few collinear magnetic orders are tried wherever a moment survives, and the relaxation keeps the starting symmetry unless such an order lowers it. All this is at 0 K, for perfectly ordered crystals, without zero-point energy, spin–orbit coupling or a Hubbard U. VASP gives the energies, forces and stresses, and our own optimiser moves the atoms and the cell, with the stress corrected for the finite cutoff."}, "notes": ["Its times may leave out other runs that it had begun."], "structure": {"relaxed_in": null, "starting_structure": "a measured one from the Crystallography Open Database", "before_relaxation": {"space_group": "R-3m", "cell": {"a": 3.455, "c": 25.054}, "sites": [["Yb", "3a", 0, 0, 0], ["Fe", "6c", 0, 0, 0.215], ["O", "6c", 0, 0, 0.1292], ["O", "6c", 0, 0, 0.2925]]}}, "notes_on_the_results": {"notes": ["The electrons did not reach self-consistency."]}, "run_times": {"this_calculation": ["VASP, rVV10 single point, 20 runs: from 83 s (7 atoms, 200 k-points, light settings) to 1.8 h (14 atoms, 100 k-points, spin-polarised, light settings) on 16 vCPUs, summing to 11 h.", "The learned potential PET-OMat, finite-difference Hessian to precondition DFT's relaxation, 6 runs: from 9 s to 15 s (both of those: 7 atoms) on 4 vCPUs, summing to 75 s.", "VASP, rVV10 relaxation, 4 runs (7 atoms, spin-polarised): from 31 min (338 k-points, 9 steps) to 3.5 h (243 k-points, 10 steps) on 16 vCPUs, summing to 9.0 h.", "VASP, rVV10 relaxation, with its SCF unconverged, 4 runs (14 atoms, 135 k-points, spin-polarised): 86 min to 2.0 h each on 16 vCPUs, summing to 6.8 h.", "VASP, check of an input that wasn't run, unfinished, 4 runs: 2 s each on 16 vCPUs, summing to 8 s.", "VASP, rVV10 single point, with its SCF unconverged, 4 runs (14 atoms, 392 k-points, spin-polarised): 3.2 to 5.4 h each on 16 vCPUs, summing to 17 h.", "Together these used 704 vCPU-hours."]}}